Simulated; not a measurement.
{"material": "amorphous SiO₂/largely crystalline HfO₂ with an oxide layer of 50% Sc and 50% Te", "family": "dipole layers between amorphous silica and largely crystalline hafnia", "design": {"dopant": "Sc", "codopant": "Te", "share": 50}, "added_cations_1e14_per_cm2": {"Sc": 3.63, "Te": 3.63}, "method": "Learned potentials made this structure. NEP89 quenched the two films, and PET-MAD relaxed them, and then, with every mass set to 25 u, melted the middle of the stack at 5000 K, held it at 3200 K for 4.5 ps, cooled it to 1400 K in 9 ps and then to 100 K, and relaxed it. r²SCAN at 500 eV (PAW, Γ point, dipole correction) then relaxed it for up to 12 steps, towards 0.12 eV/Å. Atoms tagged 0 stayed where the potentials put them, and those tagged 2 moved as one body. The undoped stacks' and crystalline oxides' values were calculated beforehand in the DFT code, with the same PAW files. A threshold shift is the vacuum step of a blank, which is the same stack with a layer of HfO₂, less this stack's.", "check_against_measurements": "This method missed its check: for six elements, differences between mean shifts were 0.32 V off, where 0.25 was allowed and predicting no change gives 0.44. That supports a large change's direction, and not its size. The other quantities are unchecked. Measured with Sc alone, in other stacks: −0.05 V for a whole film of its oxide, with fixed charge taken out (Adachi et al., ECS Transactions 11(4), 157, 2007). No measured shift was compared for Te.", "limits": "There is no silicon channel, gate metal or fixed charge, and the layer was put at the interface by hand. The potentials have no explicit long-range electrostatics. PET-MAD's energies favour large dipoles more than r²SCAN's do, so it probably exaggerates differences between layers. The slab's free faces can set its gap. The melt's height is fixed by an assumed volume for each oxide, which the added thickness mostly repeats.", "note": "This is one small glass. Its step scatters from glass to glass by 0.6 to 1.2 V, depending on the layer, so only the mean of many is a prediction. A state's shares are as the DFT code divides it among the atoms, and another division would give other shares.", "zero_of_the_shifts": "The blank only adds HfO₂ to HfO₂, which should shift nothing, yet its vacuum step lies 0.26 ± 0.05 V from that of the stack with no layer, for an unknown cause. So the zero of these shifts is unsure by about that much, and those from the blank were mostly more negative than the measured ones.", "threshold_shift_of_all_cells_V": {"mean": -0.511, "standard_error": 0.065, "cells": 126, "mean_from_the_stack_with_no_layer": -0.248}, "r2SCAN": {"vacuum_step_hafnia_less_silica_eV": -1.491, "slab_gap_eV": 3.213, "highest_filled_state_shares": {"Si": 0.01, "O": 0.79, "Hf": 0.03, "Sc": 0.01, "Te": 0.17}, "lowest_empty_state_shares": {"Si": 0.06, "O": 0.43, "Hf": 0.0, "Sc": 0.0, "Te": 0.51}, "threshold_shift_V": -0.017, "largest_force_left_eV_per_angstrom": 0.297, "dopants": {"Sc": {"effective_coordination_number": 5.21, "oxygen_bond_angstrom": 2.11, "share_of_its_oxygens_on_Si": 0.39, "share_of_its_oxygens_on_Hf": 0.61}, "Te": {"effective_coordination_number": 3.71, "oxygen_bond_angstrom": 1.964, "share_of_its_oxygens_on_Si": 0.31, "share_of_its_oxygens_on_Hf": 0.56}}, "Si_O_Si_bridges": 41, "oxygens_on_one_Si": 14, "O_O_bonds": 0}, "structure_from_the_learned_potentials": {"cell_angstrom": [10.5, 10.5, 30.0], "elements": "Si O O O O O O Si O Si O O Si O Si Si O O O O O O O Si O Si Si Si O Si O O Si O Si O O O Si Si O O O O O O Si Si O O O O O O Si Si O O O O O Si Si O O O O Si O Si O Si O Hf Hf O Hf Hf Hf O O Hf Hf O O Hf Hf O Hf O O O O O O O Hf O Hf Hf O O O Hf O O O O O O Hf O O Hf O O O Hf O O O Hf O O O Hf O Hf O O O O O O O Hf Hf O Hf Hf O O O O O Sc O Sc O O O O Te O Te O Te Sc O Te O O Sc O O O", "tags": "0001010101010001011001101010100111000001011010011110001100101100101111101222212122212212112121222111122122112211111112222221122111212121122121111111111111111111111111", "positions_angstrom": [[4.192, 7.309, 6.603], [10.113, 2.678, 7.279], [5.676, 0.878, 5.481], [6.44, 9.736, 14.988], [7.445, 2.252, 6.987], [0.353, 8.49, 12.558], [2.158, 2.069, 6.758], [4.682, 2.453, 14.981], [2.629, 6.923, 6.376], [0.186, 1.41, 12.494], [1.363, 6.406, 8.704], [9.429, 6.387, 12.657], [7.486, 5.762, 8.938], [6.693, 7.176, 8.824], [5.198, 10.013, 6.3], [8.342, 1.374, 10.753], [8.448, 8.192, 6.737], [7.618, 5.258, 10.454], [4.409, 0.934, 15.614], [10.499, 6.681, 6.336], [5.989, 3.708, 5.613], [3.461, 2.848, 10.897], [1.931, 8.533, 10.331], [3.377, 1.341, 7.553], [8.166, 8.502, 11.552], [1.363, 6.176, 7.076], [9.58, 7.744, 11.802], [5.959, 2.256, 6.363], [4.42, 2.507, 13.371], [1.162, 3.162, 7.439], [6.44, 9.789, 7.321], [6.343, 2.473, 15.229], [1.192, 7.07, 10.115], [7.062, 0.381, 10.925], [8.837, 1.728, 7.584], [5.156, 6.067, 6.244], [8.263, 9.516, 9.14], [6.666, 4.734, 7.983], [5.213, 7.354, 9.441], [8.471, 5.831, 13.813], [4.788, 8.552, 5.697], [7.752, 7.236, 14.27], [4.483, 6.404, 10.522], [4.737, 2.256, 7.463], [5.733, 3.735, 11.404], [1.644, 3.34, 8.995], [6.424, 5.077, 6.389], [4.308, 3.484, 12.096], [8.13, 2.831, 11.421], [1.192, 0.329, 13.171], [9.521, 0.667, 11.601], [8.926, 6.031, 8.254], [8.643, 1.626, 9.191], [3.774, 10.405, 6.969], [6.084, 5.597, 17.515], [7.251, 4.154, 11.585], [4.245, 7.67, 8.201], [7.83, 5.786, 5.889], [5.733, 8.716, 10.304], [1.404, 4.589, 6.753], [1.064, 9.863, 16.416], [7.254, 9.33, 10.455], [8.938, 6.659, 6.744], [8.978, 0.225, 6.972], [7.468, 4.738, 13.095], [2.813, 1.052, 9.051], [1.892, 6.019, 11.128], [2.214, 2.261, 10.074], [1.088, 1.999, 11.201], [3.366, 6.266, 11.754], [3.752, 4.937, 12.585], [8.029, 9.513, 7.529], [9.978, 2.334, 13.619], [9.607, 1.514, 24.092], [4.359, 9.347, 22.991], [0.86, 7.908, 24.516], [6.108, 1.512, 24.093], [10.116, 0.511, 17.196], [9.607, 6.763, 24.091], [7.81, 6.902, 20.553], [2.609, 8.231, 22.699], [7.857, 9.35, 22.994], [2.608, 6.76, 24.088], [1.296, 1.72, 17.336], [0.855, 5.468, 24.458], [0.858, 4.097, 22.99], [9.677, 5.859, 20.37], [7.853, 5.47, 24.465], [2.724, 0.213, 20.395], [4.461, 9.571, 20.84], [7.859, 2.662, 24.518], [0.804, 10.201, 20.879], [6.108, 2.983, 22.703], [7.809, 8.583, 16.864], [7.859, 7.912, 24.519], [4.357, 7.909, 24.517], [7.856, 4.1, 22.992], [7.346, 5.862, 16.59], [7.92, 8.244, 18.901], [6.183, 5.694, 20.45], [4.367, 6.838, 20.581], [2.608, 2.98, 22.697], [4.356, 2.659, 24.517], [2.854, 0.423, 16.772], [7.853, 0.221, 24.467], [9.596, 0.261, 22.507], [4.347, 4.275, 20.775], [2.477, 9.078, 19.326], [0.86, 2.659, 24.516], [2.604, 0.256, 22.506], [0.826, 3.322, 18.753], [0.773, 4.503, 17.137], [1.996, 6.734, 15.924], [4.327, 8.292, 19.147], [8.652, 0.971, 15.969], [7.832, 1.618, 20.604], [4.607, 1.606, 20.732], [0.858, 9.347, 22.99], [9.607, 8.235, 22.703], [6.103, 0.26, 22.507], [0.855, 0.218, 24.46], [4.358, 4.098, 22.99], [2.605, 5.506, 22.505], [9.527, 4.337, 19.032], [7.883, 9.539, 20.755], [6.108, 6.76, 24.092], [6.102, 5.509, 22.505], [6.196, 0.387, 20.245], [2.266, 2.2, 19.919], [3.595, 3.354, 15.741], [4.358, 0.218, 24.462], [6.625, 1.47, 18.377], [6.109, 8.234, 22.703], [6.081, 9.383, 18.853], [9.596, 5.51, 22.506], [7.903, 2.996, 19.043], [9.464, 0.333, 20.424], [9.608, 2.985, 22.703], [2.608, 1.511, 24.09], [2.508, 5.797, 20.345], [4.358, 5.467, 24.461], [0.867, 6.887, 20.429], [7.714, 4.288, 20.837], [2.681, 4.351, 18.762], [6.047, 6.899, 18.591], [2.798, 4.998, 16.654], [9.396, 9.749, 18.641], [8.552, 2.889, 14.988], [6.374, 4.452, 18.693], [8.503, 3.337, 17.01], [9.826, 1.772, 18.968], [3.418, 8.904, 17.016], [2.09, 9.237, 12.185], [3.719, 0.721, 18.482], [4.043, 2.862, 19.365], [9.203, 4.947, 14.94], [6.564, 7.967, 15.582], [9.328, 5.208, 17.034], [3.237, 7.603, 12.674], [1.73, 7.912, 17.369], [0.877, 4.356, 20.753], [2.947, 6.758, 18.452], [6.626, 0.738, 16.336], [4.715, 5.48, 16.78], [10.122, 7.29, 10.356], [9.298, 6.799, 18.495]]}, "structure_after_r2SCAN": {"cell_angstrom": [10.5, 10.5, 30.0], "elements": "Si O O O O O O Si O Si O O Si O Si Si O O O O O O O Si O Si Si Si O Si O O Si O Si O O O Si Si O O O O O O Si Si O O O O O O Si Si O O O O O Si Si O O O O Si O Si O Si O Hf Hf O Hf Hf Hf O O Hf Hf O O Hf Hf O Hf O O O O O O O Hf O Hf Hf O O O Hf O O O O O O Hf O O Hf O O O Hf O O O Hf O O O Hf O Hf O O O O O O O Hf Hf O Hf Hf O O O O O Sc O Sc O O O O Te O Te O Te Sc O Te O O Sc O O O", "tags": "0001010101010001011001101010100111000001011010011110001100101100101111101222212122212212112121222111122122112211111112222221122111212121122121111111111111111111111111", "positions_angstrom": [[4.192, 7.309, 6.603], [10.113, 2.678, 7.279], [5.676, 0.878, 5.481], [6.688, 9.639, 14.439], [7.445, 2.252, 6.987], [0.401, 8.491, 12.496], [2.158, 2.069, 6.758], [4.85, 2.251, 14.857], [2.629, 6.923, 6.376], [0.257, 1.376, 12.432], [1.363, 6.406, 8.704], [9.6, 6.269, 12.314], [7.486, 5.762, 8.938], [6.693, 7.176, 8.824], [5.198, 10.013, 6.3], [8.357, 1.348, 10.749], [8.448, 8.192, 6.737], [7.663, 5.236, 10.434], [4.695, 0.663, 15.272], [10.499, 6.681, 6.336], [5.989, 3.708, 5.613], [3.497, 2.907, 10.845], [2.045, 8.6, 10.271], [3.377, 1.341, 7.553], [8.173, 8.464, 11.531], [1.363, 6.176, 7.076], [9.636, 7.774, 11.69], [5.959, 2.256, 6.363], [4.432, 2.552, 13.32], [1.162, 3.162, 7.439], [6.44, 9.789, 7.321], [6.482, 2.386, 15.05], [1.231, 7.183, 10.055], [7.08, 0.361, 10.941], [8.837, 1.728, 7.584], [5.156, 6.067, 6.244], [8.263, 9.516, 9.14], [6.666, 4.734, 7.983], [5.213, 7.354, 9.441], [8.767, 5.792, 13.601], [4.788, 8.552, 5.697], [8.258, 7.283, 14.096], [4.465, 6.415, 10.523], [4.737, 2.256, 7.463], [5.742, 3.848, 11.434], [1.644, 3.34, 8.995], [6.424, 5.077, 6.389], [4.307, 3.546, 12.064], [8.094, 2.785, 11.448], [1.235, 0.308, 13.161], [9.571, 0.648, 11.551], [8.926, 6.031, 8.254], [8.643, 1.626, 9.191], [3.774, 10.405, 6.969], [6.251, 5.489, 17.101], [7.286, 4.154, 11.572], [4.245, 7.67, 8.201], [7.83, 5.786, 5.889], [5.736, 8.709, 10.305], [1.404, 4.589, 6.753], [1.255, 9.897, 16.096], [7.259, 9.316, 10.454], [8.938, 6.659, 6.744], [8.978, 0.225, 6.972], [7.592, 4.755, 13.063], [2.813, 1.052, 9.051], [1.854, 6.13, 11.122], [2.255, 2.269, 10.048], [1.167, 1.938, 11.168], [3.335, 6.307, 11.743], [3.69, 4.966, 12.574], [8.029, 9.513, 7.529], [10.091, 2.376, 13.49], [9.765, 1.442, 23.712], [4.517, 9.276, 22.611], [1.018, 7.837, 24.135], [6.266, 1.441, 23.712], [10.265, 0.503, 16.836], [9.765, 6.692, 23.711], [7.925, 6.84, 20.151], [2.767, 8.159, 22.318], [8.015, 9.279, 22.614], [2.766, 6.689, 23.708], [1.378, 1.758, 16.988], [1.013, 5.396, 24.078], [1.016, 4.025, 22.609], [9.824, 5.831, 20.014], [8.011, 5.398, 24.084], [2.866, 0.124, 20.009], [4.604, 9.502, 20.465], [8.017, 2.591, 24.138], [0.951, 10.123, 20.496], [6.266, 2.911, 22.323], [7.737, 8.662, 16.517], [8.017, 7.84, 24.139], [4.515, 7.837, 24.137], [8.014, 4.028, 22.612], [7.522, 5.803, 16.202], [8.051, 8.203, 18.523], [6.319, 5.622, 20.056], [4.514, 6.769, 20.193], [2.766, 2.909, 22.317], [4.514, 2.588, 24.137], [2.989, 0.553, 16.387], [8.011, 0.149, 24.087], [9.754, 0.19, 22.127], [4.52, 4.196, 20.405], [2.623, 8.969, 18.962], [1.018, 2.587, 24.136], [2.762, 0.185, 22.126], [0.974, 3.281, 18.428], [0.958, 4.535, 16.866], [2.302, 6.662, 15.503], [4.482, 8.233, 18.742], [8.774, 0.904, 15.63], [7.992, 1.542, 20.28], [4.752, 1.535, 20.37], [1.016, 9.275, 22.61], [9.765, 8.163, 22.323], [6.261, 0.188, 22.127], [1.013, 0.146, 24.08], [4.516, 4.026, 22.61], [2.763, 5.434, 22.125], [9.677, 4.307, 18.71], [8.046, 9.454, 20.377], [6.266, 6.689, 23.711], [6.26, 5.438, 22.125], [6.345, 0.324, 19.894], [2.413, 2.137, 19.566], [3.661, 2.826, 15.827], [4.516, 0.146, 24.082], [6.797, 1.384, 18.047], [6.267, 8.162, 22.323], [6.216, 9.319, 18.514], [9.754, 5.438, 22.126], [8.061, 2.92, 18.713], [9.613, 0.258, 20.047], [9.766, 2.913, 22.323], [2.766, 1.44, 23.71], [2.672, 5.748, 19.975], [4.516, 5.395, 24.081], [1.029, 6.826, 20.05], [7.85, 4.217, 20.473], [2.859, 4.277, 18.43], [6.137, 6.804, 18.15], [2.947, 4.93, 16.349], [9.511, 9.713, 18.238], [8.614, 2.879, 14.751], [6.554, 4.383, 18.31], [8.706, 3.288, 16.716], [9.983, 1.728, 18.652], [3.608, 8.892, 16.637], [2.144, 9.248, 12.138], [3.819, 0.643, 18.125], [4.193, 2.786, 19.004], [9.526, 4.906, 14.687], [6.753, 7.916, 15.082], [9.509, 5.19, 16.735], [3.26, 7.643, 12.673], [1.974, 7.871, 16.91], [1.041, 4.306, 20.4], [3.128, 6.664, 18.01], [6.823, 0.49, 16.005], [4.921, 5.199, 16.316], [10.176, 7.549, 10.192], [9.444, 6.791, 18.12]]}, "run_times": ["melt and quench of 2 cells with the learned potential PET-MAD, 64 runs (166 atoms): 2,055 to 4,814 s each on 4 vCPUs (AMD EPYC, Intel Xeon).", "r²SCAN relaxation, 128 runs (166 atoms): 116 to 928 s each on 16 vCPUs (AMD EPYC, Intel Xeon).", "HSE06 single point, 4 runs (166 atoms): 445 to 542 s each on 16 vCPUs (AMD EPYC)."]}